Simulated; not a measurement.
{"pair": "H–Mo", "atomic_numbers": [1, 42], "series": ["Short-range repulsion between H and another atom", "Short-range repulsion between Mo and another atom"], "about": "The energy of two neutral atoms as they're pushed together, over that of the separate atoms in the same method. It sets how an ion scatters and slows in plasma etching, sputtering and implantation. Each value is that of the lowest electronic state found with the nuclei at rest. A real collision can be too fast to stay in that state, and can eject electrons, and in a solid the neighbours change the last few eV.", "method": "All-electron calculations in PySCF, spin-unrestricted, with scalar relativity (spin-free X2C), Gaussian nuclei, density fitting and no spin–orbit coupling. The basis is Dyall's uncontracted all-electron triple-zeta one, to which we added even-tempered diffuse functions, and d and f functions in its gaps. It has no counterpoise correction. Of the functionals, r²SCAN is the main one, and only ωB97M-V has a term for dispersion.", "search": "At each distance r²SCAN searched the spins and the numbers of filled σ, π, δ and φ orbitals, in the like double-zeta basis, with real orbitals and the symmetry C2v. It moved one electron at a time, tried the neighbouring distances' configurations and orbitals, and tried opposite spins on the two atoms. The other methods ranked up to twelve of its configurations within 2 eV of its lowest, in that basis. Its own lowest few and each of theirs were then run in the triple-zeta basis, where each method gives its lowest. They all start from r²SCAN's orbitals, so they can miss a state that it puts higher or lacks, as where Hartree–Fock would part the two spins further, or slide into another of the same symmetry. No solution's stability was tested, so one may be a saddle point, and too high. For each free atom, up to eight within 2 eV were run in every method. A d-block atom was also run from every high-spin filling of its s and d orbitals, and of their hybrids. Under about 100 eV, Hartree–Fock then made a like search of its own for the pair, and gives the lower of its two results. MP2 and CCSD(T) weren't run on that search's states.", "correlated_methods": "CCSD(T) is unrestricted MP2 in the triple-zeta basis, plus the difference between CCSD(T) and MP2 in the double-zeta one, without its highest empty orbitals. For the pair it's the lowest over the configurations that are lowest in r²SCAN, ωB97M-V or MP2. A run with an amplitude over 0.6 has broken down, and isn't counted, for the pair or for an atom. CCSD(T) also needs the same Hartree–Fock determinant in both bases. So under 100 eV it isn't given where a jump in the difference between their MP2 correlation energies suggests otherwise, as at about 0.2% of points. MP2 and CCSD(T) correlate the outer 33 of the 43 electrons, and are given only at distances where a gap still lies between those and the rest. In MP2 tests of four heavy pairs that freeze shallow shells, that raised the repulsion by up to 4% at 20 to 110 eV, and by up to 16% at a few eV.", "formulas": "ZBL, Kr–C and Molière aren't calculations of this pair. They're the general screened Coulomb formulas that simulators of sputtering and implantation use, with the last two on Firsov's screening length, as in SDTrimSP's manual (Mutzke et al., report IPP 2019-02).", "numerical_checks": "A sample of 89 pairs was searched again, about twice as widely. Atoms with open d shells are the hardest to search, and there is one such atom in 39 of those pairs, and two in 14. Of the sample's 1845 distances, the second search was over 0.05 eV lower at 5 (at worst by 0.08 eV, for Mg–La at 2.2 Å, or 4% of its energy of 2.11 eV), and the first at 4 (at worst by 0.12 eV, for Br–Zr at 2 Å, or 7.1% of its energy of -1.67 eV). At 24 test geometries of 12 pairs, a much finer grid, exact integrals on the same density, and dropping fewer nearly dependent functions each moved r²SCAN's repulsion by at most 0.004 eV, and at most 0.7%.", "lab_check": "This sort of pair hasn't been checked against measurements, which we have only for pairs of noble gases. Pairs of noble gases missed our check against 26 curves of 14 pairs, which were fitted to the scattering of fast beams between 1954 and 1974, and mostly come from one review (Leonas, Sov. Phys. Usp. 15, 266 (1973)). At the middles of those curves, from 0.4 to 78 eV, r²SCAN's closest approach is off by a mean 5.4% (the mark was 5%, the signed mean is +3.7% and the worst 13%), CCSD(T)'s by 5.4% and the ZBL formula's by 9.7%. In its changes between pairs, of a mean 0.61 Å, r²SCAN is off by 21% (the mark was a third), with the right sign in 219 of the 222 over 0.1 Å.", "doubts": ["Some of these results are doubtful; see the notes after them."], "free_atoms_in_r²SCAN": {"H": {"spin": 1, "highest_filled_level_eV": -8.03}, "Mo": {"spin": 6, "highest_filled_level_eV": -4.82}}, "energies_eV": [{"distance_Å": 0.05, "r²SCAN": 8004.6, "LDA": 8004.5, "PBE0": 8004.4, "ωB97M-V": 8004.5, "Hartree–Fock": 8006.4, "MP2": 8004.7, "CCSD(T)": 8004.6, "ZBL": 8345.3, "Kr–C": 8334.3, "Molière": 7926.2}, {"distance_Å": 0.07, "r²SCAN": 5011.1, "LDA": 5010.5, "PBE0": 5010.8, "ωB97M-V": 5010.8, "Hartree–Fock": 5012.8, "MP2": 5011.1, "CCSD(T)": 5011.1, "ZBL": 5255.9, "Kr–C": 5220.0, "Molière": 4969.0}, {"distance_Å": 0.1, "r²SCAN": 2934.3, "LDA": 2933.4, "PBE0": 2933.9, "ωB97M-V": 2933.9, "Hartree–Fock": 2935.9, "MP2": 2934.2, "CCSD(T)": 2934.2, "ZBL": 3095.2, "Kr–C": 3047.7, "Molière": 2910.2}, {"distance_Å": 0.125, "r²SCAN": 2036.6, "LDA": 2035.7, "PBE0": 2036.2, "ωB97M-V": 2036.2, "Hartree–Fock": 2038.1, "MP2": 2036.4, "CCSD(T)": 2036.3, "ZBL": 2167.4, "Kr–C": 2121.6, "Molière": 2029.8}, {"distance_Å": 0.15, "r²SCAN": 1478.3, "LDA": 1477.6, "PBE0": 1478.0, "ωB97M-V": 1477.9, "Hartree–Fock": 1479.7, "MP2": 1478.0, "CCSD(T)": 1477.9, "ZBL": 1592.5, "Kr–C": 1552.7, "Molière": 1487.6}, {"distance_Å": 0.2, "r²SCAN": 861.4, "LDA": 860.8, "PBE0": 861.2, "ωB97M-V": 861.1, "Hartree–Fock": 863.0, "MP2": 861.1, "CCSD(T)": 861.0, "ZBL": 943.3, "Kr–C": 917.5, "Molière": 882.9}, {"distance_Å": 0.25, "r²SCAN": 557.5, "LDA": 556.6, "PBE0": 557.3, "ωB97M-V": 557.2, "Hartree–Fock": 559.2, "MP2": 557.2, "CCSD(T)": 557.2, "ZBL": 605.3, "Kr–C": 590.6, "Molière": 573.9}, {"distance_Å": 0.3, "r²SCAN": 386.7, "LDA": 385.6, "PBE0": 386.5, "ωB97M-V": 386.4, "Hartree–Fock": 388.6, "MP2": 386.5, "CCSD(T)": 386.5, "ZBL": 409.6, "Kr–C": 401.8, "Molière": 397.1}, {"distance_Å": 0.35, "r²SCAN": 278.3, "LDA": 277.2, "PBE0": 278.1, "ωB97M-V": 278.1, "Hartree–Fock": 280.3, "MP2": 278.2, "CCSD(T)": 278.2, "ZBL": 288.0, "Kr–C": 284.2, "Molière": 287.4}, {"distance_Å": 0.4, "r²SCAN": 203.7, "LDA": 202.7, "PBE0": 203.5, "ωB97M-V": 203.5, "Hartree–Fock": 205.6, "MP2": 203.6, "CCSD(T)": 203.6, "ZBL": 208.7, "Kr–C": 207.0, "Molière": 215.2}, {"distance_Å": 0.45, "r²SCAN": 150.4, "LDA": 149.6, "PBE0": 150.3, "ωB97M-V": 150.2, "Hartree–Fock": 152.2, "MP2": 150.4, "CCSD(T)": 150.3, "ZBL": 154.9, "Kr–C": 154.2, "Molière": 165.2}, {"distance_Å": 0.5, "r²SCAN": 111.9, "LDA": 111.2, "PBE0": 111.8, "ωB97M-V": 111.6, "Hartree–Fock": 113.5, "MP2": 111.9, "CCSD(T)": 111.8, "ZBL": 117.3, "Kr–C": 117.0, "Molière": 129.4}, {"distance_Å": 0.6, "r²SCAN": 63.32, "LDA": 62.73, "PBE0": 63.21, "ωB97M-V": 63.09, "Hartree–Fock": 64.75, "MP2": 63.31, "CCSD(T)": 63.25, "ZBL": 70.63, "Kr–C": 70.44, "Molière": 82.7}, {"distance_Å": 0.7, "r²SCAN": 36.81, "LDA": 36.26, "PBE0": 36.72, "ωB97M-V": 36.63, "Hartree–Fock": 38.23, "MP2": 36.84, "CCSD(T)": 36.77, "ZBL": 44.7, "Kr–C": 44.44, "Molière": 54.95}, {"distance_Å": 0.8, "r²SCAN": 21.68, "LDA": 21.12, "PBE0": 21.62, "ωB97M-V": 21.56, "Hartree–Fock": 23.19, "MP2": 21.73, "CCSD(T)": 21.68, "ZBL": 29.38, "Kr–C": 29.09, "Molière": 37.46}, {"distance_Å": 0.9, "r²SCAN": 12.61, "LDA": 12.03, "PBE0": 12.58, "ωB97M-V": 12.54, "Hartree–Fock": 14.22, "MP2": 12.66, "CCSD(T)": 12.62, "ZBL": 19.88, "Kr–C": 19.6, "Molière": 26.0}, {"distance_Å": 1.0, "r²SCAN": 6.941, "LDA": 6.346, "PBE0": 6.937, "ωB97M-V": 6.904, "Hartree–Fock": 8.601, "MP2": 6.981, "CCSD(T)": 6.955, "ZBL": 13.77, "Kr–C": 13.52, "Molière": 18.3}, {"distance_Å": 1.1, "r²SCAN": 3.298, "LDA": 2.704, "PBE0": 3.317, "ωB97M-V": 3.278, "Hartree–Fock": 4.957, "MP2": 3.346, "CCSD(T)": 3.304, "ZBL": 9.72, "Kr–C": 9.503, "Molière": 13.01}, {"distance_Å": 1.2, "r²SCAN": 0.939, "LDA": 0.355, "PBE0": 0.974, "ωB97M-V": 0.924, "Hartree–Fock": 2.547, "MP2": 1.011, "CCSD(T)": 0.934, "ZBL": 6.973, "Kr–C": 6.784, "Molière": 9.335}, {"distance_Å": 1.3, "r²SCAN": -0.572, "LDA": -1.14, "PBE0": -0.528, "ωB97M-V": -0.592, "Hartree–Fock": 0.954, "MP2": -0.471, "CCSD(T)": -0.59, "ZBL": 5.072, "Kr–C": 4.904, "Molière": 6.745}, {"distance_Å": 1.4, "r²SCAN": -1.508, "LDA": -2.058, "PBE0": -1.459, "ωB97M-V": -1.539, "Hartree–Fock": -0.074, "MP2": -1.38, "CCSD(T)": -1.538, "ZBL": 3.735, "Kr–C": 3.581, "Molière": 4.902}], "closest_approach": {"about": "The turning point of a head-on collision with that energy in the centre-of-mass frame, by interpolating each method's energies.", "values": [{"energy_eV": 1, "distance_Å": {"r²SCAN": 1.197, "LDA": 1.168, "PBE0": 1.199, "ωB97M-V": 1.196, "Hartree–Fock": 1.297, "MP2": 1.201, "CCSD(T)": 1.197, "ZBL": 1.876, "Kr–C": 1.831, "Molière": 1.92}, "formulas'_errors_in_%_of_r²SCAN's_distance": {"ZBL": 56.8, "Kr–C": 53.0, "Molière": 60.4}, "of_the_methods_but_Hartree–Fock": {"spread_in_%_of_r²SCAN's_distance": 2.7, "against_ZBL": "all stop the atoms closer together"}}, {"energy_eV": 3, "distance_Å": {"r²SCAN": 1.11, "LDA": 1.09, "PBE0": 1.111, "ωB97M-V": 1.11, "Hartree–Fock": 1.178, "MP2": 1.112, "CCSD(T)": 1.111, "ZBL": 1.474, "Kr–C": 1.458, "Molière": 1.557}, "formulas'_errors_in_%_of_r²SCAN's_distance": {"ZBL": 32.7, "Kr–C": 31.3, "Molière": 40.2}, "of_the_methods_but_Hartree–Fock": {"spread_in_%_of_r²SCAN's_distance": 2.0, "against_ZBL": "all stop the atoms closer together"}}, {"energy_eV": 10, "distance_Å": {"r²SCAN": 0.94, "LDA": 0.931, "PBE0": 0.94, "ωB97M-V": 0.94, "Hartree–Fock": 0.971, "MP2": 0.941, "CCSD(T)": 0.941, "ZBL": 1.092, "Kr–C": 1.085, "Molière": 1.179}, "formulas'_errors_in_%_of_r²SCAN's_distance": {"ZBL": 16.1, "Kr–C": 15.4, "Molière": 25.4}, "of_the_methods_but_Hartree–Fock": {"spread_in_%_of_r²SCAN's_distance": 1.1, "against_ZBL": "all stop the atoms closer together"}}, {"energy_eV": 30, "distance_Å": {"r²SCAN": 0.739, "LDA": 0.735, "PBE0": 0.738, "ωB97M-V": 0.738, "Hartree–Fock": 0.748, "MP2": 0.739, "CCSD(T)": 0.738, "ZBL": 0.795, "Kr–C": 0.792, "Molière": 0.86}, "formulas'_errors_in_%_of_r²SCAN's_distance": {"ZBL": 7.6, "Kr–C": 7.3, "Molière": 16.5}, "of_the_methods_but_Hartree–Fock": {"spread_in_%_of_r²SCAN's_distance": 0.5, "against_ZBL": "all stop the atoms closer together"}}, {"energy_eV": 100, "distance_Å": {"r²SCAN": 0.519, "LDA": 0.518, "PBE0": 0.519, "ωB97M-V": 0.519, "Hartree–Fock": 0.522, "MP2": 0.519, "CCSD(T)": 0.519, "ZBL": 0.53, "Kr–C": 0.53, "Molière": 0.556}, "formulas'_errors_in_%_of_r²SCAN's_distance": {"ZBL": 2.1, "Kr–C": 2.0, "Molière": 7.1}, "of_the_methods_but_Hartree–Fock": {"spread_in_%_of_r²SCAN's_distance": 0.2, "against_ZBL": "all stop the atoms closer together"}}, {"energy_eV": 300, "distance_Å": {"r²SCAN": 0.3383, "LDA": 0.3377, "PBE0": 0.3382, "ωB97M-V": 0.3382, "Hartree–Fock": 0.3393, "MP2": 0.3382, "CCSD(T)": 0.3382, "ZBL": 0.344, "Kr–C": 0.3419, "Molière": 0.343}, "formulas'_errors_in_%_of_r²SCAN's_distance": {"ZBL": 1.7, "Kr–C": 1.1, "Molière": 1.4}, "of_the_methods_but_Hartree–Fock": {"spread_in_%_of_r²SCAN's_distance": 0.2, "against_ZBL": "all stop the atoms closer together"}}, {"energy_eV": 1000, "distance_Å": {"r²SCAN": 0.185, "LDA": 0.1849, "PBE0": 0.185, "ωB97M-V": 0.1849, "Hartree–Fock": 0.1851, "MP2": 0.1849, "CCSD(T)": 0.1849, "ZBL": 0.1939, "Kr–C": 0.1911, "Molière": 0.1871}, "formulas'_errors_in_%_of_r²SCAN's_distance": {"ZBL": 4.8, "Kr–C": 3.3, "Molière": 1.1}, "of_the_methods_but_Hartree–Fock": {"spread_in_%_of_r²SCAN's_distance": 0.0, "against_ZBL": "all stop the atoms closer together"}}, {"energy_eV": 3000, "distance_Å": {"r²SCAN": 0.0986, "LDA": 0.0986, "PBE0": 0.0986, "ωB97M-V": 0.0986, "Hartree–Fock": 0.0986, "MP2": 0.0986, "CCSD(T)": 0.0986, "ZBL": 0.102, "Kr–C": 0.101, "Molière": 0.0981}, "formulas'_errors_in_%_of_r²SCAN's_distance": {"ZBL": 3.5, "Kr–C": 2.4, "Molière": -0.5}, "of_the_methods_but_Hartree–Fock": {"spread_in_%_of_r²SCAN's_distance": 0.0, "against_ZBL": "all stop the atoms closer together"}}]}, "momentum_transfer_cross_section": {"about": "The classical scattering integral of 1 − cos θ over the impact area, at that energy in the centre-of-mass frame, by our own quadrature. A calculated curve counts only where it's positive, so the pair's attraction is left out. The nuclear stopping is the energy that the moving atom loses to one at rest, integrated over the impact area, and so is that area times half its loss in a head-on collision. It's for the elements' mean masses, and leaves out electronic stopping.", "values": [{"energy_eV": 100, "area_Å²": {"r²SCAN": 1.09, "LDA": 1.09, "PBE0": 1.09, "ωB97M-V": 1.09, "Hartree–Fock": 1.1, "MP2": 1.09, "CCSD(T)": 1.09, "ZBL": 1.17, "Kr–C": 1.16, "Molière": 1.33}, "formulas'_errors_in_%_of_r²SCAN's_area": {"ZBL": 6.9, "Kr–C": 6.6, "Molière": 22.0}, "nuclear_stopping": {"H on Mo": {"energy_in_the_laboratory_eV": 101, "eV_Å²": {"r²SCAN": 2.27, "ZBL": 2.43}}, "Mo on H": {"energy_in_the_laboratory_eV": 9619, "eV_Å²": {"r²SCAN": 216.0, "ZBL": 231.0}}}}, {"energy_eV": 300, "area_Å²": {"r²SCAN": 0.513, "LDA": 0.511, "PBE0": 0.512, "ωB97M-V": 0.512, "Hartree–Fock": 0.516, "MP2": 0.512, "CCSD(T)": 0.512, "ZBL": 0.522, "Kr–C": 0.519, "Molière": 0.549}, "formulas'_errors_in_%_of_r²SCAN's_area": {"ZBL": 1.9, "Kr–C": 1.3, "Molière": 7.0}, "nuclear_stopping": {"H on Mo": {"energy_in_the_laboratory_eV": 303, "eV_Å²": {"r²SCAN": 3.2, "ZBL": 3.26}}, "Mo on H": {"energy_in_the_laboratory_eV": 28857, "eV_Å²": {"r²SCAN": 304.0, "ZBL": 310.0}}}}, {"energy_eV": 1000, "area_Å²": {"r²SCAN": 0.173, "LDA": 0.172, "PBE0": 0.172, "ωB97M-V": 0.172, "Hartree–Fock": 0.173, "MP2": 0.172, "CCSD(T)": 0.172, "ZBL": 0.184, "Kr–C": 0.18, "Molière": 0.177}, "formulas'_errors_in_%_of_r²SCAN's_area": {"ZBL": 6.8, "Kr–C": 4.5, "Molière": 2.6}, "nuclear_stopping": {"H on Mo": {"energy_in_the_laboratory_eV": 1011, "eV_Å²": {"r²SCAN": 3.59, "ZBL": 3.83}}, "Mo on H": {"energy_in_the_laboratory_eV": 96188, "eV_Å²": {"r²SCAN": 341.0, "ZBL": 365.0}}}}, {"energy_eV": 3000, "area_Å²": {"r²SCAN": 0.0544, "LDA": 0.0543, "PBE0": 0.0543, "ωB97M-V": 0.0543, "Hartree–Fock": 0.0544, "MP2": 0.0543, "CCSD(T)": 0.0543, "ZBL": 0.0586, "Kr–C": 0.0571, "Molière": 0.0546}, "formulas'_errors_in_%_of_r²SCAN's_area": {"ZBL": 7.9, "Kr–C": 5.1, "Molière": 0.4}, "nuclear_stopping": {"H on Mo": {"energy_in_the_laboratory_eV": 3032, "eV_Å²": {"r²SCAN": 3.39, "ZBL": 3.66}}, "Mo on H": {"energy_in_the_laboratory_eV": 288565, "eV_Å²": {"r²SCAN": 323.0, "ZBL": 348.0}}}}]}, "electronic_states": {"about": "In r²SCAN. The screening is the energy as a share of the bare nuclei's repulsion. The spin is the excess of electrons with one spin over those with the other, or 2S. Where S² is well over S(S + 1), the determinant mixes several spin states, and its spin needn't be the true ground state's. Other methods' spins are given where their lowest configuration's differs. A dipole is positive if the second atom's end is. The next configuration's energy is over the lowest's, and is given only where one that was run lies within 1 eV. It has to differ in its numbers of σ, π, δ or φ electrons, or of doubly filled orbitals.", "values": [{"distance_Å": 0.05, "screening": 0.662, "electrons": "19 σ, 18 π, 6 δ", "spin": 5, "S²": 8.76, "highest_filled_level_eV": -3.59, "dipole_D": 0.2, "next_configuration_eV": 0.32, "starts_tried": 18}, {"distance_Å": 0.07, "screening": 0.58, "electrons": "19 σ, 18 π, 6 δ", "spin": 5, "S²": 8.76, "highest_filled_level_eV": -3.68, "dipole_D": 0.11, "next_configuration_eV": 0.55, "starts_tried": 16}, {"distance_Å": 0.1, "screening": 0.485, "electrons": "19 σ, 18 π, 6 δ", "spin": 5, "S²": 8.75, "highest_filled_level_eV": -3.95, "dipole_D": 0.06, "next_configuration_eV": 0.89, "starts_tried": 15}, {"distance_Å": 0.125, "screening": 0.421, "electrons": "19 σ, 18 π, 6 δ", "spin": 5, "S²": 8.75, "highest_filled_level_eV": -4.13, "dipole_D": 0.09, "starts_tried": 15}, {"distance_Å": 0.15, "screening": 0.367, "electrons": "19 σ, 18 π, 6 δ", "spin": 5, "S²": 8.75, "highest_filled_level_eV": -4.15, "dipole_D": 0.13, "next_configuration_eV": 0.97, "starts_tried": 15}, {"distance_Å": 0.2, "screening": 0.285, "electrons": "19 σ, 18 π, 6 δ", "spin": 5, "S²": 8.75, "highest_filled_level_eV": -4.02, "dipole_D": 0.19, "next_configuration_eV": 0.72, "starts_tried": 16}, {"distance_Å": 0.25, "screening": 0.23, "electrons": "19 σ, 18 π, 6 δ", "spin": 5, "S²": 8.75, "highest_filled_level_eV": -4.0, "dipole_D": 0.22, "next_configuration_eV": 0.68, "starts_tried": 16}, {"distance_Å": 0.3, "screening": 0.192, "electrons": "19 σ, 18 π, 6 δ", "spin": 5, "S²": 8.75, "highest_filled_level_eV": -4.27, "dipole_D": 0.25, "starts_tried": 15}, {"distance_Å": 0.35, "screening": 0.161, "electrons": "19 σ, 18 π, 6 δ", "spin": 5, "S²": 8.75, "highest_filled_level_eV": -4.7, "dipole_D": 0.28, "starts_tried": 16}, {"distance_Å": 0.4, "screening": 0.135, "electrons": "19 σ, 18 π, 6 δ", "spin": 5, "S²": 8.75, "highest_filled_level_eV": -4.69, "dipole_D": 0.32, "starts_tried": 16}, {"distance_Å": 0.45, "screening": 0.112, "electrons": "19 σ, 18 π, 6 δ", "spin": 5, "S²": 8.75, "highest_filled_level_eV": -4.55, "dipole_D": 0.35, "starts_tried": 16}, {"distance_Å": 0.5, "screening": 0.0925, "electrons": "19 σ, 18 π, 6 δ", "spin": 5, "S²": 8.75, "highest_filled_level_eV": -4.42, "dipole_D": 0.4, "starts_tried": 16}, {"distance_Å": 0.6, "screening": 0.0628, "electrons": "19 σ, 18 π, 6 δ", "spin": 5, "S²": 8.75, "highest_filled_level_eV": -4.29, "dipole_D": 0.49, "starts_tried": 16}, {"distance_Å": 0.7, "screening": 0.0426, "electrons": "19 σ, 18 π, 6 δ", "spin": 5, "S²": 8.75, "highest_filled_level_eV": -4.27, "dipole_D": 0.6, "starts_tried": 16}, {"distance_Å": 0.8, "screening": 0.0287, "electrons": "19 σ, 18 π, 6 δ", "spin": 5, "S²": 8.75, "highest_filled_level_eV": -4.31, "dipole_D": 0.71, "starts_tried": 16}, {"distance_Å": 0.9, "screening": 0.0188, "electrons": "19 σ, 18 π, 6 δ", "spin": 5, "S²": 8.75, "highest_filled_level_eV": -4.38, "dipole_D": 0.85, "starts_tried": 17}, {"distance_Å": 1.0, "screening": 0.0115, "electrons": "19 σ, 18 π, 6 δ", "spin": 5, "S²": 8.75, "highest_filled_level_eV": -4.46, "dipole_D": 1.0, "starts_tried": 16}, {"distance_Å": 1.1, "screening": 0.006, "electrons": "19 σ, 18 π, 6 δ", "spin": 5, "S²": 8.75, "highest_filled_level_eV": -4.56, "dipole_D": 1.16, "starts_tried": 16}, {"distance_Å": 1.2, "screening": 0.00186, "electrons": "19 σ, 18 π, 6 δ", "spin": 5, "S²": 8.76, "highest_filled_level_eV": -4.65, "dipole_D": 1.33, "starts_tried": 16}, {"distance_Å": 1.3, "screening": -0.00123, "electrons": "19 σ, 18 π, 6 δ", "spin": 5, "S²": 8.76, "highest_filled_level_eV": -4.75, "dipole_D": 1.52, "starts_tried": 16}, {"distance_Å": 1.4, "screening": -0.00349, "electrons": "19 σ, 18 π, 6 δ", "spin": 5, "S²": 8.76, "highest_filled_level_eV": -4.84, "dipole_D": 1.71, "starts_tried": 16}]}, "convergence_with_the_basis": [{"distance_Å": 0.1, "r²SCAN_eV": {"double_zeta": 2935.7, "triple_zeta": 2934.3, "quadruple_zeta": 2934.1}, "triple_over_quadruple_in_%": 0.0}, {"distance_Å": 0.35, "r²SCAN_eV": {"double_zeta": 278.5, "triple_zeta": 278.3, "quadruple_zeta": 278.2}, "triple_over_quadruple_in_%": 0.1}, {"distance_Å": 0.7, "r²SCAN_eV": {"double_zeta": 36.94, "triple_zeta": 36.81, "quadruple_zeta": 36.69}, "triple_over_quadruple_in_%": 0.3}, {"distance_Å": 1.1, "r²SCAN_eV": {"double_zeta": 3.386, "triple_zeta": 3.298, "quadruple_zeta": 3.278}, "triple_over_quadruple_in_%": 0.6}], "against_VASP": {"about": "How close VASP's PAW files can come. These are other runs than those above: r²SCAN without spin and with Fermi smearing of 0.3 eV, for the pair and its atoms, so that both codes treat spin and occupations alike. The values are free energies. VASP had its PBE-made files, a cubic box of 11 Å and the stated cutoff. Its error is against PySCF with all electrons, and includes those of its frozen cores, its overlapping spheres, its cutoff and its box, and that of PySCF's basis. The box's reached 3.5% in tests with Cs, at 3 eV. VASP's error is given as a percentage only where the all-electron repulsion is over 3 eV. A null is a run that didn't converge or finish, as VASP's may not where its spheres overlap far.", "values": [{"distance_Å": 0.4, "all_electrons_eV": 201.4, "VASP_eV": {"H and Mo at 400 eV": 113.6, "H and Mo_pv at 400 eV": 187.8, "H_h_GW and Mo_sv_GW at 900 eV": 196.2}, "error_in_%": {"H and Mo at 400 eV": -43.6, "H and Mo_pv at 400 eV": -6.7, "H_h_GW and Mo_sv_GW at 900 eV": -2.6}}, {"distance_Å": 0.45, "all_electrons_eV": 148.0, "VASP_eV": {"H and Mo at 400 eV": 90.19, "H and Mo_pv at 400 eV": 145.3, "H_h_GW and Mo_sv_GW at 900 eV": 147.5}, "error_in_%": {"H and Mo at 400 eV": -39.1, "H and Mo_pv at 400 eV": -1.9, "H_h_GW and Mo_sv_GW at 900 eV": -0.3}}, {"distance_Å": 0.5, "all_electrons_eV": 109.5, "VASP_eV": {"H and Mo at 400 eV": 71.9, "H and Mo_pv at 400 eV": 112.7, "H_h_GW and Mo_sv_GW at 900 eV": 111.0}, "error_in_%": {"H and Mo at 400 eV": -34.3, "H and Mo_pv at 400 eV": 3.0, "H_h_GW and Mo_sv_GW at 900 eV": 1.4}}, {"distance_Å": 0.6, "all_electrons_eV": 60.82, "VASP_eV": {"H and Mo at 400 eV": 45.75, "H and Mo_pv at 400 eV": 67.8, "H_h_GW and Mo_sv_GW at 900 eV": 62.55}, "error_in_%": {"H and Mo at 400 eV": -24.8, "H and Mo_pv at 400 eV": 11.5, "H_h_GW and Mo_sv_GW at 900 eV": 2.8}}, {"distance_Å": 0.7, "all_electrons_eV": 34.33, "VASP_eV": {"H and Mo at 400 eV": 28.8, "H and Mo_pv at 400 eV": 40.0, "H_h_GW and Mo_sv_GW at 900 eV": 35.11}, "error_in_%": {"H and Mo at 400 eV": -16.1, "H and Mo_pv at 400 eV": 16.5, "H_h_GW and Mo_sv_GW at 900 eV": 2.3}}, {"distance_Å": 0.8, "all_electrons_eV": 19.28, "VASP_eV": {"H and Mo at 400 eV": 17.6, "H and Mo_pv at 400 eV": 22.61, "H_h_GW and Mo_sv_GW at 900 eV": 19.51}, "error_in_%": {"H and Mo at 400 eV": -8.7, "H and Mo_pv at 400 eV": 17.3, "H_h_GW and Mo_sv_GW at 900 eV": 1.2}}, {"distance_Å": 0.9, "all_electrons_eV": 10.31, "VASP_eV": {"H and Mo at 400 eV": 10.06, "H and Mo_pv at 400 eV": 11.83, "H_h_GW and Mo_sv_GW at 900 eV": 10.35}, "error_in_%": {"H and Mo at 400 eV": -2.4, "H and Mo_pv at 400 eV": 14.7, "H_h_GW and Mo_sv_GW at 900 eV": 0.4}}, {"distance_Å": 1.0, "all_electrons_eV": 4.748, "VASP_eV": {"H and Mo at 400 eV": 4.909, "H and Mo_pv at 400 eV": 5.254, "H_h_GW and Mo_sv_GW at 900 eV": 4.742}, "error_in_%": {"H and Mo at 400 eV": 3.4, "H and Mo_pv at 400 eV": 10.7, "H_h_GW and Mo_sv_GW at 900 eV": -0.1}}, {"distance_Å": 1.1, "all_electrons_eV": 1.197, "VASP_eV": {"H and Mo at 400 eV": 1.403, "H and Mo_pv at 400 eV": 1.298, "H_h_GW and Mo_sv_GW at 900 eV": 1.192}}, {"distance_Å": 1.2, "all_electrons_eV": -1.084, "VASP_eV": {"H and Mo at 400 eV": -0.926, "H and Mo_pv at 400 eV": -1.087, "H_h_GW and Mo_sv_GW at 900 eV": -1.085}}, {"distance_Å": 1.3, "all_electrons_eV": -2.529, "VASP_eV": {"H and Mo at 400 eV": -2.416, "H and Mo_pv at 400 eV": -2.537, "H_h_GW and Mo_sv_GW at 900 eV": -2.528}}, {"distance_Å": 1.4, "all_electrons_eV": -3.409, "VASP_eV": {"H and Mo at 400 eV": -3.326, "H and Mo_pv at 400 eV": -3.406, "H_h_GW and Mo_sv_GW at 900 eV": -3.407}}, {"distance_Å": 1.5, "all_electrons_eV": -3.902, "VASP_eV": {"H and Mo at 400 eV": -3.84, "H and Mo_pv at 400 eV": -3.895, "H_h_GW and Mo_sv_GW at 900 eV": -3.899}}]}, "notes_on_the_results": {"doubts": ["At 0.05 Å a coupled-cluster amplitude is over 0.25, so one determinant describes the pair poorly, and MP2 and CCSD(T) are less sure there."]}, "run_times": ["a free atom's levels in PySCF, in r²SCAN and then Hartree–Fock, to choose its frozen core, 2 runs (1 atoms): 2 to 10 s each on 16 vCPUs (AMD EPYC).", "all-electron runs of a free atom in PySCF: a search of its configurations in r²SCAN, and then LDA, PBE0, ωB97M-V, Hartree–Fock, MP2 and CCSD(T), 2 runs (1 atoms): 9 to 337 s each on 16 vCPUs (AMD EPYC).", "all-electron runs of the pair at each distance in PySCF: a search of its configurations in r²SCAN, and then LDA, PBE0, ωB97M-V, Hartree–Fock, MP2 and CCSD(T) (2 atoms): 2,997 s on 16 vCPUs (AMD EPYC).", "a search of the pair's configurations, in all-electron Hartree–Fock in PySCF (2 atoms): 222 s on 16 vCPUs (AMD EPYC).", "all-electron runs of a free atom in PySCF, from each high-spin filling of its s and d orbitals: r²SCAN, LDA, PBE0, ωB97M-V, Hartree–Fock, MP2 and CCSD(T) (1 atoms): 201 s on 16 vCPUs (AMD EPYC).", "all-electron r²SCAN single points without spin in PySCF, of the pair and its atoms (2 atoms): 50 s on 16 vCPUs (AMD EPYC)."]}